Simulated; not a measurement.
{"formula": "Co3(N2H4)2(N3)6", "space_group": "P2_1/c", "property": "relaxed structure and formation energy", "method": {"name": "r²SCAN", "program": "dft", "known_error": "On compounds other than oxides and halides in our tests, it missed measured formation enthalpies by 0.06 eV per atom and volumes by 1.6% on average. Its competing phases and elements may have used any of our builds. Put on one zero, their energies agreed within 0.13 meV per atom in nine of ten, but about one magnetic run in fifty ended in another state."}, "notes": ["The hull is built from a list of measured and predicted phases of these elements, in the same method. Most of those were relaxed by a learned potential and then loosely by DFT, which in a few left the potential's cell as it was.", "In our tests the cohesive energies of 22 transition metals missed by 0.4 eV per atom on average, and a compound carries its elements' errors in proportion.", "The formation energy leaves out zero-point energy, which matters with so much hydrogen, and in our tests those of compounds rich in N–H bonds lay 0.06 to 0.19 eV per atom below their measured enthalpies.", "A label such as Co1 counts that element's sites, in the structure's order.", "Our list of phases has no other structure of this formula, so none was compared.", "r²SCAN makes azides too stable beside N₂. In our tests without dispersion, 11 metal azides all came out below their measured formation enthalpies (Gray and Waddington, 1956, Proc. R. Soc. Lond. A 235, 106), by 0.5 to 1.1 eV for each N₃ group. So an azide can seem stable though the real one would release energy by giving off N₂.", "r²SCAN can choose the wrong magnetic order, or give one to a crystal that really has none."], "caution": "Some of these results are doubtful; see the notes after them.", "values": {"formation_energy_eV_per_atom": 0.249, "energy_above_hull_meV_per_atom": 368, "cohesive_energy_eV_per_atom": 3.94, "band_gap_eV": 1.2, "gap_is_direct": false, "least_direct_gap_eV": 1.26, "density_g_per_cm3": 2.3, "volume_Å3_per_atom": 10.78, "magnetic_order": "ferromagnetic", "kind_of_order_is_decided_in_this_method": true, "net_moment_μB_per_formula_unit": 9.0, "dimensions_of_bonding": 3, "is_polar": false, "nearest_neighbours_Å": {"N–H": 1.02, "N–N": 1.15, "Co–N": 2.07}, "neighbours": {"Co1 and Co2": "6 N at 2.07 to 2.16 Å [CoN₆ octahedron, angles 80 to 97°]", "N1, N6 and N10": "2 N at 1.15 to 1.20 Å (178 to 179° apart)", "N2 and N11": "1 N at 1.19 to 1.20 Å and 2 Co at 2.07 to 2.16 Å", "N3, N5 and N7": "1 N at 1.16 to 1.18 Å and 1 Co at 2.10 to 2.14 Å (N–N–Co 133 to 138°)", "N4 and N8": "2 H at 1.02 to 1.03 Å (106 to 108° apart), 1 N at 1.44 Å and 1 Co at 2.12 Å (N–N–Co 111 to 112°)", "N9": "1 N at 1.15 Å", "H1 and H3": "1 N at 1.02 Å, facing 1 N at 2.26 to 2.33 Å (N–H···N 120 to 128°)", "H2 and H4": "1 N at 1.02 to 1.03 Å, facing 1 N at 2.09 to 2.10 Å (N–H···N 142 to 162°)"}, "shortest_distances_of_other_pairs_Å": {"Co–Co": 3.2}, "lowest_mixture_of_other_formulas": [{"formula": "N2", "space_group": "Pa-3", "share_of_atoms": 0.586, "formation_energy_eV_per_atom": -0.016, "structure_is_from": "the Materials Project"}, {"formula": "NH3", "space_group": "P2_13", "share_of_atoms": 0.323, "formation_energy_eV_per_atom": -0.34, "structure_is_from": "the Materials Project"}, {"formula": "Co", "share_of_atoms": 0.091}], "energy_above_that_mixture_meV_per_atom": 368}, "measured": ["Measured at an unlisted temperature: a = 9.847 Å, b = 7.112 Å, c = 13.316 Å and β = 128.57° (Sengupta and Mukherjee, Dalton Transactions, 2009; COD 7002297). The relaxed volume is 2.4% smaller. In the measured cell, the relaxed fractional coordinates put every atom but H within 0.11 Å of its measured place, and every H within 0.19 Å. A measured place of H is often rough, above all where it was found with X-rays, which hardly see H and put it too near the atom that it is bonded to.", "Measured: volume 11.05 Å³/atom (293 K, diffraction)."], "structure": {"cell": {"a": 9.75, "b": 6.999, "c": 13.309, "beta": 128.42}, "sites": [["Co", "2a", 0, 0, 0], ["Co", "4e", 0.2963, 0.0474, 0.9202], ["N", "4e", 0.0443, 0.1426, 0.2247], ["N", "4e", 0.0682, 0.5859, 0.3804], ["N", "4e", 0.1545, 0.1949, 0.3281], ["N", "4e", 0.1833, 0.2244, 0.062], ["N", "4e", 0.2068, 0.6648, 0.6531], ["N", "4e", 0.2172, 0.6878, 0.1987], ["N", "4e", 0.2305, 0.5375, 0.2438], ["N", "4e", 0.3415, 0.153, 0.0877], ["N", "4e", 0.4405, 0.5623, 0.118], ["N", "4e", 0.453, 0.6904, 0.07], ["N", "4e", 0.4666, 0.6784, 0.5191], ["H", "4e", 0.1322, 0.1838, 0.487], ["H", "4e", 0.2143, 0.1928, 0.6372], ["H", "4e", 0.3912, 0.0535, 0.1583], ["H", "4e", 0.4286, 0.2633, 0.1221]], "relaxed_in": "r²SCAN", "before_relaxation": {"source": "a measured one from the Crystallography Open Database", "space_group": "P2_1/c", "cell": {"a": 9.847, "b": 7.112, "c": 13.316, "beta": 128.57}, "sites": [["Co", "2a", 0, 0, 0], ["Co", "4e", 0.2971, 0.0487, 0.921], ["N", "4e", 0.0429, 0.1416, 0.2239], ["N", "4e", 0.0693, 0.5845, 0.3817], ["N", "4e", 0.1518, 0.1938, 0.3266], ["N", "4e", 0.1831, 0.2239, 0.0633], ["N", "4e", 0.2093, 0.6648, 0.6558], ["N", "4e", 0.2154, 0.6889, 0.1987], ["N", "4e", 0.2244, 0.5396, 0.2407], ["N", "4e", 0.3412, 0.155, 0.0886], ["N", "4e", 0.4356, 0.5593, 0.1089], ["N", "4e", 0.4517, 0.6886, 0.0663], ["N", "4e", 0.4692, 0.6757, 0.522], ["H", "4e", 0.1378, 0.195, 0.5018], ["H", "4e", 0.2085, 0.209, 0.6285], ["H", "4e", 0.3849, 0.06, 0.1496], ["H", "4e", 0.4123, 0.248, 0.1165]]}}, "notes_on_the_results": {"notes": ["DFT reaches this structure both by itself and after a learned potential has taken the relaxation's first steps. No distortion of lower symmetry was looked for, except any that an order of spins or orbitals brings, so the crystal may be unstable against one.", "Through its 6 N, Co1 shares corners with 2 Co (Co–N–Co 116°). Through its 6 N, Co2 shares an edge with 1 Co, and a corner with 1 Co (Co–N–Co 116°).", "The formation energy is relative to ferromagnetic fcc Co (lower in r²SCAN than its usual form), N₂ molecules and H₂ molecules.", "The band gap is indirect, from the zone-boundary point k = (0.5, 0.5, −0.5) to the zone-boundary point k = (0.5, 0, 0). Both edges of the gap belong to the minority spin. The least direct gap within one spin lies at Γ. Here k is in the reciprocal axes of the conventional cell.", "Without a U, the gap in r²SCAN of a compound with moments on an open d shell can be several times too narrow."]}, "run_times": {"relaxation_and_ground_state": ["The learned potential PET-OMat, first guess at the structure, which DFT may not use (66 atoms): 18 s on 4 vCPUs (Intel Xeon).", "r²SCAN single point, 27 runs: from 9 s (66 atoms, 12 k-points, light settings) to 4.2 min (132 atoms, 36 k-points, spin-polarised) on 16 vCPUs (AMD EPYC), summing to 16 min.", "r²SCAN relaxation, 3 runs (66 atoms, spin-polarised): from 40 s (12 k-points, 8 steps) to 80 s (32 k-points, 9 steps) on 16 vCPUs (AMD EPYC), summing to 3.2 min.", "r²SCAN single point with band energies, 2 runs (66 atoms, 72 k-points, spin-polarised): 74 s (bands at 35 k-points) and 80 s (bands at 46 k-points) on 16 vCPUs (AMD EPYC).", "Together these used 5.7 vCPU-hours."]}}